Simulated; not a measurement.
{"formula": "YMnGa2", "space_group": "Cmcm", "property": "Bader charges", "method": {"name": "r²SCAN, with Bader's analysis of the density", "program": "our DFT code", "known_error": "In our tests on over 100 crystals, our DFT code's and VASP's mean charges of an element differed by 0.01 e in the median, and by about 0.3 e at most, in perchlorates, where our DFT code's match a calculation with all the electrons."}, "notes": ["A Bader charge is not an oxidation state: in a salt it's usually smaller, and in an alloy it also counts how the atoms share the space.", "Our own script averages the atoms' charges, and gives any maximum of the density on a bond between two like atoms of a non-metal or metalloid to those atoms.", "Electrons between the atoms, as in an electride, count as an atom's unless the density has a maximum there.", "The remaining notes are on the crystal's structure and ground state.", "A non-collinear magnetic order, of which none was calculated, may be lower.", "r²SCAN can give a metal moments that are too large, or that the real one lacks, and can choose the wrong order."], "structure": {"cell": {"a": 4.354, "b": 10.611, "c": 6.494}, "sites": [["Y", "4c", 0, 0.0776, 0.25], ["Mn", "4c", 0, 0.7925, 0.25], ["Ga", "8f", 0, 0.3741, 0.0564]], "relaxed_in": "r²SCAN", "starting_structure": "a calculated one from the Alexandria database"}, "values": {"mean_charges_e": {"Y": 1.59, "Mn": 0.06, "Ga": -0.82}, "mean_basin_volumes_Å3": {"Y": 16.0, "Mn": 16.3, "Ga": 21.3}}, "ground_state": {"method": "r²SCAN", "program": "our DFT code", "energy_above_hull_meV_per_atom": 34, "magnetic_order": "ferromagnetic"}, "run_times": {"this_property": ["Our DFT code, r²SCAN single point with Bader charges (8 atoms, 600 k-points, spin-polarised): 43 s on 16 vCPUs (Intel Xeon)."]}}